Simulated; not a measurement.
{"formula": "SnNb2O6", "space_group": "R3m", "property": "large polarons", "method": {"name": "r²SCAN, by Fröhlich's model and Feynman's solution of it, from the band masses, the Born charges and the vibrations at Γ", "program": "dft", "known_error": "In our tests on six simple semiconductors and halides, the electrons' coupling lay within 20% of the value that follows from measurements in five (listed by Devreese, arXiv:cond-mat/0004497) and was half of it in CuCl (whose measured phonon we took from memory), and holes, edges of d or f bands and compounds of Pb, Bi or Po weren't tested."}, "notes": ["Spin–orbit coupling is left out. Where an edge is made of the levels of Sn, other than s levels, it can change that carrier's mass severalfold, and the other values change with the mass.", "Masses are in electron masses, at the polar phonons' energy from each band edge, and α is the Fröhlich coupling. The model leaves out short-range forces, which can trap a carrier whatever its α.", "Here k is in the reciprocal vectors of the cell that is given.", "The remaining notes are on the crystal's structure and ground state.", "The gap in r²SCAN is typically 20 to 30% too narrow, by our tests."], "caution": "The crystal's structure or ground state is in some doubt; see the notes after the results.", "values": {"electron_frohlich_coupling": 7.61, "electron_polaron_binding_meV": null, "electron_polaron_mass_m_e": null, "hole_frohlich_coupling": 6.78, "hole_polaron_binding_meV": null, "hole_polaron_mass_m_e": null, "mean_longitudinal_polar_phonon_meV": 61}, "structure": {"cell": {"a": 10.583, "c": 11.589}, "sites": [["Sn", "3a", 0, 0, 0], ["Sn", "3a", 0, 0, 0.2716], ["Sn", "3a", 0, 0, 0.6116], ["Nb", "18c", 0.0169, 0.3383, 0.1366], ["O", "9b", 0.0892, 0.9108, 0.1287], ["O", "9b", 0.1554, 0.8446, 0.789], ["O", "9b", 0.1799, 0.8201, 0.5136], ["O", "9b", 0.2339, 0.7661, 0.1764], ["O", "18c", 0.0499, 0.381, 0.9837]], "relaxed_in": "r²SCAN", "starting_structure": "a guess, made by putting other elements into another crystal's structure, and relaxing or resizing it with learned potentials"}, "ground_state": {"method": "r²SCAN", "program": "dft", "energy_above_hull_meV_per_atom": 30, "magnetic_order": "none"}, "notes_on_the_results": {"notes": ["ε∞ is 5.49 and ε₀ is 68.7, and 1/ε∞ − 1/ε₀, as a mean over directions, is 0.165. The longitudinal polar modes that screen most lie between 16 and 113 meV. One mean stands for them only roughly.", "Electrons, at a point near k = (0.33, 0.33, 0): the conductivity mass is 6.9, and α uses ⟨√m⟩² = 8.4. Summed over the polar modes, α is 7.61, and with a mean phonon of 62 meV the length √(ħ/2mω) is 2.7 Å. The polaron is bound by 560 meV, and its mass is 300. With the band's anisotropy, the coupling adds to the polaron's mass, to first order, as α = 9.86 would in a round band. By direction and band, the masses run from about 3.5 to 64 or more, so one mass stands for them only roughly. The polaron's binding and mass count as no value, since so strongly coupled a carrier may well trap itself and hop, which a large polaron's model doesn't describe.", "Holes, at a point near k = (0.07, 0.53, 0.48): the conductivity mass is 3.4, and α uses ⟨√m⟩² = 6.3. Summed over the polar modes, α is 6.78, and with a mean phonon of 62 meV the length √(ħ/2mω) is 3.1 Å. The polaron is bound by 481 meV, and its mass is 140. With the band's anisotropy, the coupling adds to the polaron's mass, to first order, as α = 11.68 would in a round band. By direction and band, the masses run from about 1.2 to 56 or more, so one mass stands for them only roughly. The polaron's binding and mass count as no value, since so strongly coupled a carrier may well trap itself and hop, which a large polaron's model doesn't describe.", "Each band within 0.12 eV of an edge is calculated out to 0.4 Å⁻¹ from it, and interpolated smoothly between the calculated directions. The conductivity mass is from the carriers' mean squared speed in those bands, by Boltzmann's weights. Their kT is set to two fifths of the phonons' energy, so that a parabolic band's current would be carried at that energy.", "For the coupling and the range of masses, a band is taken as a parabola in each direction, which understates α and the polaron's mass where it flattens further out. Where it doesn't reach the phonons' energy, the parabola is fitted where it comes nearest to that, and is rough. In the coupling, a split-off band counts by its Boltzmann factor at 300 K, or is left out if it's over 0.04 eV away and flat in some direction. A polaron's mass is the conductivity mass times the factor that Feynman's whole solution gives for the ellipsoid that best fits its band.", "The remaining notes are on the crystal's structure and ground state.", "The crystal lies 30 meV per atom above another structure of this formula, a measured one (COD 9004194) in space group C2/c."]}, "run_times": {"this_property": ["r²SCAN DFPT Γ-point phonons, permittivity and Born charges with their ground state (27 atoms, 54 k-points, further k-points of its own for the field's response): 1.7 min on 16 vCPUs (AMD EPYC).", "r²SCAN single point with band energies, 3 runs (27 atoms, 32 k-points): from 12 s (bands at 30 k-points) to 79 s (bands at 393 k-points) on 16 vCPUs (AMD EPYC), summing to 2.5 min.", "r²SCAN single point with band energies, 2 runs (27 atoms, 32 k-points): 13 s (bands at 1 k-point) and 24 s (bands at 15 k-points) on 4 vCPUs (AMD EPYC).", "Together these used 70 vCPU-minutes."]}}